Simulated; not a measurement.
{"material": "amorphous Zn₀.₆Si₀.₄O₁.₄ on 4H-SiC", "family": "amorphous insulators on GaN and silicon carbide", "design": {"channel": "4H-SiC", "host": "Zn", "guest": "Si", "share": 0.4, "nitrogen": 0}, "what": "one periodic stack of amorphous Zn₀.₆Si₀.₄O₁.₄ and 4H-SiC(0001), with two interfaces", "formula": "Zn30C120H24O82Si140", "method": "Quenched from the melt with the learned potential PET-MAD, and partly relaxed in r²SCAN with the channel's inner planes held. The barriers use this stack's line-up, HSE06 edges for the channel, and dielectric-dependent PBE0 edges for the vibrating glass. The channel is two mirrored halves, whose backs are capped with hydrogen and face each other across a gap.", "check_against_measurements": {"summary": "Barriers for holes were compared with 18 photoemission values from three groups, mostly of simple oxides on GaN. A change of insulator within one group's values was 0.63 eV off, against 1.03 eV for predicting no change, but among the metal oxides alone it was hardly better than predicting no change. Barriers for electrons failed the same check (1.6 eV off, no better than no change), and oxynitrides, the interface's own dipole and the other properties are unchecked.", "properties": {"barrier for holes": {"bar": "missed, with an error in a change of 0.63 eV, where 0.5 was allowed and predicting no change gives 1.03", "least_change_taken_as_resolved": "0.65 eV"}}, "failed": {"barrier for electrons": "an error in a change of 1.63 eV, against a bar of 0.50 and 1.60 for predicting no change"}}, "known_limit": "Against 12 measured cases on GaN and SiC, ten of this method's conduction edges were within about 0.8 eV, as often high as low. MgO's was about 3 eV too low, and that of an oxide of Al and Ti 1.5 eV too high. So a change in the barrier for electrons between insulators was no better than predicting none.", "caveats": ["By our own rule, a cell is partly crystallised if its cations' strongest Bragg peak is over half a perfect crystal's. Glassy ones have 0.15 to 0.4 of it, and some lie between.", "The hybrid's gaps of these glasses can miss those of real films by about 2 eV either way. Silica's is 9.9 eV against a measured 8.9 (Afanas'ev and Stesmans, 2000), and MgO's barriers on GaN are 2.3 eV for holes and 0.1 for electrons, against a measured 1.2 and 2.8 (Supardan and colleagues, 2019)."], "quench_ps": 15.0, "partly_crystallised": false, "strongest_bragg_peak_of_the_cations": 0.169, "barriers_ev": {"electrons": 0.421, "holes": 2.338}, "r2scan_gap_at_one_k_point_ev": 2.451, "largest_force_left_ev_angstrom": 0.039, "structure_from_learned_potential": {"lattice_angstrom": [[9.228, 5.328, 0.0], [-9.228, 5.328, 0.0], [0.0, 0.0, 47.254]], "sites_fractional": [["Si", 0.9984, 0.5012, 0.5797], ["Si", 0.1635, 0.8332, 0.5783], ["Si", 0.9993, 0.0009, 0.58], ["Si", 0.174, 0.3375, 0.5817], ["Si", 0.3373, 0.678, 0.5819], ["Si", 0.3281, 0.167, 0.5785], ["Si", 0.5059, 0.5046, 0.5799], ["Si", 0.6688, 0.8349, 0.5786], ["Si", 0.4982, 0.001, 0.5789], ["Si", 0.66, 0.3331, 0.5801], ["Si", 0.8351, 0.6688, 0.5785], ["Si", 0.8234, 0.159, 0.5818], ["C", 0.1672, 0.667, 0.5665], ["C", 0.3305, 0.0001, 0.5661], ["C", 0.1635, 0.1691, 0.5664], ["C", 0.3372, 0.5074, 0.5686], ["C", 0.5019, 0.8361, 0.5662], ["C", 0.4969, 0.3346, 0.566], ["C", 0.6691, 0.6689, 0.5661], ["C", 0.8342, 0.0022, 0.5663], ["C", 0.6655, 0.1698, 0.5669], ["C", 0.8301, 0.4983, 0.5664], ["C", 0.9993, 0.8361, 0.5655], ["C", 0.9988, 0.331, 0.5701], ["Si", 0.1672, 0.6667, 0.5266], ["Si", 0.3327, 0.9998, 0.5263], ["Si", 0.1657, 0.1672, 0.5266], ["Si", 0.334, 0.5016, 0.5275], ["Si", 0.4999, 0.8334, 0.5265], ["Si", 0.4996, 0.3336, 0.5264], ["Si", 0.667, 0.6669, 0.5263], ["Si", 0.8337, 0.0007, 0.5266], ["Si", 0.6668, 0.1675, 0.5268], ["Si", 0.8325, 0.4993, 0.5265], ["Si", 0.9998, 0.834, 0.5261], ["Si", 0.9996, 0.3323, 0.5278], ["C", 0.1667, 0.5, 0.5134], ["C", 0.3333, 0.8333, 0.5134], ["C", 0.1667, 1.0, 0.5134], ["C", 0.3333, 0.3333, 0.5134], ["C", 0.5, 0.6667, 0.5134], ["C", 0.5, 0.1667, 0.5134], ["C", 0.6667, 0.5, 0.5134], ["C", 0.8333, 0.8333, 0.5134], ["C", 0.6667, 1.0, 0.5134], ["C", 0.8333, 0.3333, 0.5134], ["C", 0.0, 0.6667, 0.5134], ["C", 0.0, 0.1667, 0.5134], ["Si", 0.1667, 0.5, 0.4734], ["Si", 0.3333, 0.8333, 0.4734], ["Si", 0.1667, 1.0, 0.4734], ["Si", 0.3333, 0.3333, 0.4734], ["Si", 0.5, 0.6667, 0.4734], ["Si", 0.5, 0.1667, 0.4734], ["Si", 0.6667, 0.5, 0.4734], ["Si", 0.8333, 0.8333, 0.4734], ["Si", 0.6667, 1.0, 0.4734], ["Si", 0.8333, 0.3333, 0.4734], ["Si", 0.0, 0.6667, 0.4734], ["Si", 0.0, 0.1667, 0.4734], ["C", 0.1667, 0.6667, 0.46], ["C", 0.3333, 0.0, 0.46], ["C", 0.1667, 0.1667, 0.46], ["C", 0.3333, 0.5, 0.46], ["C", 0.5, 0.8333, 0.46], ["C", 0.5, 0.3333, 0.46], ["C", 0.6667, 0.6667, 0.46], ["C", 0.8333, 0.0, 0.46], ["C", 0.6667, 0.1667, 0.46], ["C", 0.8333, 0.5, 0.46], ["C", 0.0, 0.8333, 0.46], ["C", 0.0, 0.3333, 0.46], ["Si", 0.1667, 0.6667, 0.4201], ["Si", 0.3333, 0.0, 0.4201], ["Si", 0.1667, 0.1667, 0.4201], ["Si", 0.3333, 0.5, 0.4201], ["Si", 0.5, 0.8333, 0.4201], ["Si", 0.5, 0.3333, 0.4201], ["Si", 0.6667, 0.6667, 0.4201], ["Si", 0.8333, 0.0, 0.4201], ["Si", 0.6667, 0.1667, 0.4201], ["Si", 0.8333, 0.5, 0.4201], ["Si", 0.0, 0.8333, 0.4201], ["Si", 0.0, 0.3333, 0.4201], ["C", 1.0, 0.5, 0.4069], ["C", 0.1667, 0.8333, 0.4069], ["C", 0.0, 0.0, 0.4069], ["C", 0.1667, 0.3333, 0.4069], ["C", 0.3333, 0.6667, 0.4069], ["C", 0.3333, 0.1667, 0.4069], ["C", 0.5, 0.5, 0.4069], ["C", 0.6667, 0.8333, 0.4069], ["C", 0.5, 1.0, 0.4069], ["C", 0.6667, 0.3333, 0.4069], ["C", 0.8333, 0.6667, 0.4069], ["C", 0.8333, 0.1667, 0.4069], ["Si", 1.0, 0.5, 0.3668], ["Si", 0.1667, 0.8333, 0.3668], ["Si", 0.0, 0.0, 0.3668], ["Si", 0.1667, 0.3333, 0.3668], ["Si", 0.3333, 0.6667, 0.3668], ["Si", 0.3333, 0.1667, 0.3668], ["Si", 0.5, 0.5, 0.3668], ["Si", 0.6667, 0.8333, 0.3668], ["Si", 0.5, 1.0, 0.3668], ["Si", 0.6667, 0.3333, 0.3668], ["Si", 0.8333, 0.6667, 0.3668], ["Si", 0.8333, 0.1667, 0.3668], ["C", 0.1667, 0.6667, 0.3535], ["C", 0.3333, 0.0, 0.3535], ["C", 0.1667, 0.1667, 0.3535], ["C", 0.3333, 0.5, 0.3535], ["C", 0.5, 0.8333, 0.3535], ["C", 0.5, 0.3333, 0.3535], ["C", 0.6667, 0.6667, 0.3535], ["C", 0.8333, 0.0, 0.3535], ["C", 0.6667, 0.1667, 0.3535], ["C", 0.8333, 0.5, 0.3535], ["C", 0.0, 0.8333, 0.3535], ["C", 0.0, 0.3333, 0.3535], ["H", 0.1667, 0.6667, 0.3308], ["H", 0.3333, 0.0, 0.3308], ["H", 0.1667, 0.1667, 0.3308], ["H", 0.3333, 0.5, 0.3308], ["H", 0.5, 0.8333, 0.3308], ["H", 0.5, 0.3333, 0.3308], ["H", 0.6667, 0.6667, 0.3308], ["H", 0.8333, 0.0, 0.3308], ["H", 0.6667, 0.1667, 0.3308], ["H", 0.8333, 0.5, 0.3308], ["H", 0.0, 0.8333, 0.3308], ["H", 0.0, 0.3333, 0.3308], ["Si", 0.9996, 0.5022, 0.9989], ["Si", 0.1671, 0.8383, 0.0005], ["Si", 0.9984, 0.0045, 0.9996], ["Si", 0.1646, 0.3335, 1.0], ["Si", 0.334, 0.6734, 0.9995], ["Si", 0.3343, 0.1711, 0.001], ["Si", 0.5019, 0.5011, 0.0003], ["Si", 0.6646, 0.8341, 0.9993], ["Si", 0.4996, 0.0024, 0.0006], ["Si", 0.6638, 0.3358, 0.9999], ["Si", 0.8326, 0.6677, 0.9987], ["Si", 0.8337, 0.1681, 0.0008], ["C", 0.1655, 0.6692, 0.0129], ["C", 0.3337, 0.0035, 0.0138], ["C", 0.1664, 0.1686, 0.0136], ["C", 0.3331, 0.5035, 0.0113], ["C", 0.4996, 0.8361, 0.0136], ["C", 0.4999, 0.3358, 0.0147], ["C", 0.6663, 0.668, 0.0132], ["C", 0.8318, 0.0009, 0.0136], ["C", 0.6666, 0.1693, 0.0123], ["C", 0.833, 0.5007, 0.0125], ["C", 0.9999, 0.8371, 0.0121], ["C", 0.0002, 0.3366, 0.0135], ["Si", 0.1663, 0.6669, 0.0531], ["Si", 0.3333, 0.0005, 0.0536], ["Si", 0.1664, 0.1668, 0.0534], ["Si", 0.3333, 0.5009, 0.0527], ["Si", 0.4999, 0.8336, 0.0533], ["Si", 0.5003, 0.3341, 0.0538], ["Si", 0.6667, 0.6668, 0.053], ["Si", 0.833, 0.9998, 0.0533], ["Si", 0.6667, 0.1671, 0.0531], ["Si", 0.8332, 0.5001, 0.0528], ["Si", 0.9999, 0.8342, 0.0528], ["Si", 0.0001, 0.3341, 0.0533], ["C", 0.1667, 0.5, 0.0665], ["C", 0.3333, 0.8333, 0.0665], ["C", 0.1667, 1.0, 0.0665], ["C", 0.3333, 0.3333, 0.0665], ["C", 0.5, 0.6667, 0.0665], ["C", 0.5, 0.1667, 0.0665], ["C", 0.6667, 0.5, 0.0665], ["C", 0.8333, 0.8333, 0.0665], ["C", 0.6667, 1.0, 0.0665], ["C", 0.8333, 0.3333, 0.0665], ["C", 0.0, 0.6667, 0.0665], ["C", 0.0, 0.1667, 0.0665], ["Si", 0.1667, 0.5, 0.1066], ["Si", 0.3333, 0.8333, 0.1066], ["Si", 0.1667, 1.0, 0.1066], ["Si", 0.3333, 0.3333, 0.1066], ["Si", 0.5, 0.6667, 0.1066], ["Si", 0.5, 0.1667, 0.1066], ["Si", 0.6667, 0.5, 0.1066], ["Si", 0.8333, 0.8333, 0.1066], ["Si", 0.6667, 1.0, 0.1066], ["Si", 0.8333, 0.3333, 0.1066], ["Si", 0.0, 0.6667, 0.1066], ["Si", 0.0, 0.1667, 0.1066], ["C", 0.1667, 0.6667, 0.1199], ["C", 0.3333, 0.0, 0.1199], ["C", 0.1667, 0.1667, 0.1199], ["C", 0.3333, 0.5, 0.1199], ["C", 0.5, 0.8333, 0.1199], ["C", 0.5, 0.3333, 0.1199], ["C", 0.6667, 0.6667, 0.1199], ["C", 0.8333, 0.0, 0.1199], ["C", 0.6667, 0.1667, 0.1199], ["C", 0.8333, 0.5, 0.1199], ["C", 0.0, 0.8333, 0.1199], ["C", 0.0, 0.3333, 0.1199], ["Si", 0.1667, 0.6667, 0.1599], ["Si", 0.3333, 0.0, 0.1599], ["Si", 0.1667, 0.1667, 0.1599], ["Si", 0.3333, 0.5, 0.1599], ["Si", 0.5, 0.8333, 0.1599], ["Si", 0.5, 0.3333, 0.1599], ["Si", 0.6667, 0.6667, 0.1599], ["Si", 0.8333, 0.0, 0.1599], ["Si", 0.6667, 0.1667, 0.1599], ["Si", 0.8333, 0.5, 0.1599], ["Si", 0.0, 0.8333, 0.1599], ["Si", 0.0, 0.3333, 0.1599], ["C", 1.0, 0.5, 0.1731], ["C", 0.1667, 0.8333, 0.1731], ["C", 0.0, 0.0, 0.1731], ["C", 0.1667, 0.3333, 0.1731], ["C", 0.3333, 0.6667, 0.1731], ["C", 0.3333, 0.1667, 0.1731], ["C", 0.5, 0.5, 0.1731], ["C", 0.6667, 0.8333, 0.1731], ["C", 0.5, 1.0, 0.1731], ["C", 0.6667, 0.3333, 0.1731], ["C", 0.8333, 0.6667, 0.1731], ["C", 0.8333, 0.1667, 0.1731], ["Si", 1.0, 0.5, 0.2131], ["Si", 0.1667, 0.8333, 0.2131], ["Si", 0.0, 0.0, 0.2131], ["Si", 0.1667, 0.3333, 0.2131], ["Si", 0.3333, 0.6667, 0.2131], ["Si", 0.3333, 0.1667, 0.2131], ["Si", 0.5, 0.5, 0.2131], ["Si", 0.6667, 0.8333, 0.2131], ["Si", 0.5, 1.0, 0.2131], ["Si", 0.6667, 0.3333, 0.2131], ["Si", 0.8333, 0.6667, 0.2131], ["Si", 0.8333, 0.1667, 0.2131], ["C", 0.1667, 0.6667, 0.2265], ["C", 0.3333, 0.0, 0.2265], ["C", 0.1667, 0.1667, 0.2265], ["C", 0.3333, 0.5, 0.2265], ["C", 0.5, 0.8333, 0.2265], ["C", 0.5, 0.3333, 0.2265], ["C", 0.6667, 0.6667, 0.2265], ["C", 0.8333, 0.0, 0.2265], ["C", 0.6667, 0.1667, 0.2265], ["C", 0.8333, 0.5, 0.2265], ["C", 0.0, 0.8333, 0.2265], ["C", 0.0, 0.3333, 0.2265], ["H", 0.1667, 0.6667, 0.2491], ["H", 0.3333, 0.0, 0.2491], ["H", 0.1667, 0.1667, 0.2491], ["H", 0.3333, 0.5, 0.2491], ["H", 0.5, 0.8333, 0.2491], ["H", 0.5, 0.3333, 0.2491], ["H", 0.6667, 0.6667, 0.2491], ["H", 0.8333, 0.0, 0.2491], ["H", 0.6667, 0.1667, 0.2491], ["H", 0.8333, 0.5, 0.2491], ["H", 0.0, 0.8333, 0.2491], ["H", 0.0, 0.3333, 0.2491], ["O", 0.6291, 0.3579, 0.7687], ["O", 0.1401, 0.1592, 0.6575], ["Si", 0.9981, 0.6697, 0.6263], ["O", 0.6925, 0.0992, 0.789], ["Si", 0.0627, 0.079, 0.8758], ["Si", 0.3944, 0.6942, 0.7796], ["Zn", 0.783, 0.1822, 0.9195], ["O", 0.8515, 0.1712, 0.9661], ["O", 0.2214, 0.8344, 0.714], ["O", 0.4932, 0.9974, 0.6128], ["Zn", 0.0714, 0.4844, 0.7412], ["Zn", 0.3199, 0.4033, 0.7642], ["O", 0.4261, 0.3285, 0.6529], ["Si", 0.998, 0.1732, 0.9518], ["Zn", 0.387, 0.0705, 0.6328], ["O", 0.6985, 0.6474, 0.908], ["Zn", 0.861, 0.4661, 0.6731], ["Zn", 0.1188, 0.8532, 0.9157], ["O", 0.4136, 0.1591, 0.7379], ["Si", 0.4941, 0.3297, 0.9521], ["O", 0.4687, 0.4324, 0.7344], ["Zn", 0.1458, 0.8441, 0.6774], ["Zn", 0.0979, 0.3928, 0.8799], ["O", 0.1068, 0.0524, 0.8441], ["Zn", 0.7074, 0.0938, 0.7479], ["Zn", 0.3181, 0.6603, 0.9123], ["O", 0.6666, 0.3907, 0.713], ["O", 0.9921, 0.6529, 0.9176], ["O", 0.8337, 0.6673, 0.9651], ["Si", 0.5469, 0.3295, 0.7381], ["Si", 0.9943, 0.0125, 0.6487], ["O", 0.9986, 0.0293, 0.9649], ["O", 0.762, 0.6887, 0.7697], ["O", 0.9982, 0.8995, 0.6708], ["O", 0.266, 0.4216, 0.6696], ["O", 0.4871, 0.3282, 0.9186], ["O", 0.5937, 0.0128, 0.7158], ["Zn", 0.5667, 0.0816, 0.8233], ["Si", 0.3378, 0.851, 0.9529], ["O", 0.3121, 0.8352, 0.9193], ["O", 0.0047, 0.6646, 0.6596], ["O", 0.8415, 0.0046, 0.6568], ["Si", 0.6569, 0.465, 0.8442], ["O", 0.786, 0.1214, 0.6159], ["Zn", 0.2298, 0.1061, 0.7599], ["O", 0.9927, 0.2377, 0.8093], ["O", 0.8131, 0.5371, 0.86], ["O", 0.0129, 0.4289, 0.6778], ["O", 0.0028, 0.6204, 0.7448], ["O", 0.8897, 0.0258, 0.8721], ["O", 0.6809, 0.0268, 0.8447], ["O", 0.6551, 0.8288, 0.9654], ["O", 0.7018, 0.4935, 0.6604], ["O", 0.6798, 0.8396, 0.6128], ["O", 0.4164, 0.5672, 0.8994], ["Zn", 0.1124, 0.4522, 0.8114], ["Zn", 0.8954, 0.8937, 0.7611], ["Si", 0.2581, 0.87, 0.8005], ["O", 0.5212, 0.6732, 0.795], ["Zn", 0.8687, 0.8726, 0.7027], ["O", 0.5915, 0.2982, 0.8349], ["Zn", 0.8145, 0.0453, 0.814], ["O", 0.1824, 0.2365, 0.7368], ["Si", 0.3876, 0.8051, 0.6462], ["O", 0.1399, 0.8141, 0.613], ["O", 0.5035, 0.4805, 0.9653], ["O", 0.3396, 0.7752, 0.8015], ["O", 0.351, 0.1908, 0.9664], ["O", 0.3124, 0.1647, 0.6125], ["O", 0.2061, 0.3484, 0.6162], ["Si", 0.2652, 0.3094, 0.6447], ["O", 0.0584, 0.0162, 0.7844], ["O", 0.2101, 0.877, 0.7672], ["Zn", 0.9881, 0.1758, 0.738], ["O", 0.6712, 0.5589, 0.8161], ["O", 0.9742, 0.1884, 0.9195], ["O", 0.3459, 0.7078, 0.6163], ["O", 0.5616, 0.8918, 0.6541], ["O", 0.796, 0.8498, 0.8137], ["Si", 0.185, 0.5147, 0.6813], ["Zn", 0.5849, 0.8264, 0.7191], ["Zn", 0.3513, 0.3446, 0.8967], ["O", 0.3289, 0.915, 0.6573], ["Zn", 0.3019, 0.3774, 0.709], ["O", 0.1047, 0.0014, 0.8998], ["O", 0.1081, 0.509, 0.8492], ["O", 0.3196, 0.2749, 0.7919], ["Zn", 0.1405, 0.185, 0.8127], ["O", 0.0048, 0.5045, 0.9643], ["O", 0.8267, 0.9849, 0.7343], ["Si", 0.1047, 0.7927, 0.7395], ["O", 0.3339, 0.7018, 0.9646], ["O", 0.2466, 0.5269, 0.7778], ["O", 0.2924, 0.6737, 0.6686], ["Zn", 0.6507, 0.5502, 0.6991], ["O", 0.1709, 0.2603, 0.8782], ["O", 0.1242, 0.4994, 0.9149], ["Zn", 0.9891, 0.5892, 0.8374], ["O", 0.6282, 0.7862, 0.8704], ["Si", 0.6823, 0.695, 0.7987], ["Zn", 0.4133, 0.9858, 0.7228], ["Zn", 0.0012, 0.8912, 0.8189], ["O", 0.6368, 0.3283, 0.9653], ["O", 0.9302, 0.4895, 0.7999], ["O", 0.22, 0.5111, 0.7149], ["Zn", 0.7916, 0.5324, 0.9019], ["O", 0.9968, 0.9937, 0.6146], ["O", 0.661, 0.0105, 0.9012], ["O", 0.5363, 0.5135, 0.6143], ["O", 0.8363, 0.3828, 0.9177], ["Si", 0.7087, 0.9687, 0.635], ["O", 0.1107, 0.7909, 0.8198], ["O", 0.4817, 0.99, 0.9656], ["Zn", 0.7087, 0.7139, 0.9456], ["O", 0.0087, 0.8649, 0.7311], ["O", 0.5481, 0.4948, 0.8648], ["O", 0.1435, 0.3129, 0.9655], ["Zn", 0.4851, 0.2615, 0.8], ["O", 0.9959, 0.5238, 0.614], ["O", 0.4453, 0.7686, 0.7498], ["O", 0.6683, 0.7294, 0.7002], ["O", 0.3791, 0.0348, 0.809], ["O", 0.9079, 0.2936, 0.7483], ["O", 0.8551, 0.669, 0.6131], ["Si", 0.577, 0.6333, 0.8855], ["Zn", 0.8267, 0.5413, 0.7719], ["Si", 0.5823, 0.4222, 0.6358], ["O", 0.1921, 0.8503, 0.9654], ["Si", 0.7147, 0.9652, 0.8737], ["O", 0.6371, 0.3327, 0.6153], ["Zn", 0.8512, 0.2951, 0.7889], ["Si", 0.9927, 0.5104, 0.93]]}, "structure_after_r2scan": {"lattice_angstrom": [[9.228, 5.328, 0.0], [-9.228, 5.328, 0.0], [0.0, 0.0, 47.254]], "sites_fractional": [["Si", 0.9971, 0.4975, 0.5795], ["Si", 0.1603, 0.8283, 0.5791], ["Si", 0.9976, 0.9968, 0.5798], ["Si", 0.1709, 0.3335, 0.5812], ["Si", 0.3364, 0.6751, 0.5817], ["Si", 0.3259, 0.1655, 0.5787], ["Si", 0.5037, 0.5008, 0.5801], ["Si", 0.6677, 0.8321, 0.5786], ["Si", 0.4971, 0.9996, 0.5794], ["Si", 0.6601, 0.3305, 0.5798], ["Si", 0.8337, 0.6651, 0.5789], ["Si", 0.8229, 0.156, 0.5817], ["C", 0.1663, 0.6645, 0.5666], ["C", 0.328, 0.9978, 0.5669], ["C", 0.1618, 0.1658, 0.5662], ["C", 0.3356, 0.5044, 0.5687], ["C", 0.5012, 0.8346, 0.5664], ["C", 0.4955, 0.3315, 0.5661], ["C", 0.6673, 0.6656, 0.5665], ["C", 0.8332, 0.9991, 0.5663], ["C", 0.6648, 0.167, 0.5669], ["C", 0.8295, 0.4959, 0.5662], ["C", 0.9979, 0.8325, 0.5657], ["C", 0.9973, 0.3281, 0.5698], ["Si", 0.1671, 0.6664, 0.5268], ["Si", 0.332, 0.9994, 0.5267], ["Si", 0.1654, 0.1665, 0.5265], ["Si", 0.334, 0.5013, 0.5275], ["Si", 0.5, 0.8333, 0.5267], ["Si", 0.4992, 0.333, 0.5265], ["Si", 0.6669, 0.6663, 0.5265], ["Si", 0.8336, 0.0003, 0.5266], ["Si", 0.6667, 0.1669, 0.5269], ["Si", 0.8323, 0.4989, 0.5265], ["Si", 0.9996, 0.8334, 0.5263], ["Si", 0.9992, 0.3317, 0.5277], ["C", 0.1667, 0.5, 0.5134], ["C", 0.3333, 0.8333, 0.5134], ["C", 0.1667, 1.0, 0.5134], ["C", 0.3333, 0.3333, 0.5134], ["C", 0.5, 0.6667, 0.5134], ["C", 0.5, 0.1667, 0.5134], ["C", 0.6667, 0.5, 0.5134], ["C", 0.8333, 0.8333, 0.5134], ["C", 0.6667, 1.0, 0.5134], ["C", 0.8333, 0.3333, 0.5134], ["C", 0.0, 0.6667, 0.5134], ["C", 0.0, 0.1667, 0.5134], ["Si", 0.1667, 0.5, 0.4734], ["Si", 0.3333, 0.8333, 0.4734], ["Si", 0.1667, 1.0, 0.4734], ["Si", 0.3333, 0.3333, 0.4734], ["Si", 0.5, 0.6667, 0.4734], ["Si", 0.5, 0.1667, 0.4734], ["Si", 0.6667, 0.5, 0.4734], ["Si", 0.8333, 0.8333, 0.4734], ["Si", 0.6667, 1.0, 0.4734], ["Si", 0.8333, 0.3333, 0.4734], ["Si", 0.0, 0.6667, 0.4734], ["Si", 0.0, 0.1667, 0.4734], ["C", 0.1667, 0.6667, 0.46], ["C", 0.3333, 0.0, 0.46], ["C", 0.1667, 0.1667, 0.46], ["C", 0.3333, 0.5, 0.46], ["C", 0.5, 0.8333, 0.46], ["C", 0.5, 0.3333, 0.46], ["C", 0.6667, 0.6667, 0.46], ["C", 0.8333, 0.0, 0.46], ["C", 0.6667, 0.1667, 0.46], ["C", 0.8333, 0.5, 0.46], ["C", 0.0, 0.8333, 0.46], ["C", 0.0, 0.3333, 0.46], ["Si", 0.1667, 0.6667, 0.4201], ["Si", 0.3333, 0.0, 0.4201], ["Si", 0.1667, 0.1667, 0.4201], ["Si", 0.3333, 0.5, 0.4201], ["Si", 0.5, 0.8333, 0.4201], ["Si", 0.5, 0.3333, 0.4201], ["Si", 0.6667, 0.6667, 0.4201], ["Si", 0.8333, 0.0, 0.4201], ["Si", 0.6667, 0.1667, 0.4201], ["Si", 0.8333, 0.5, 0.4201], ["Si", 0.0, 0.8333, 0.4201], ["Si", 0.0, 0.3333, 0.4201], ["C", 1.0, 0.5, 0.4069], ["C", 0.1667, 0.8333, 0.4069], ["C", 0.0, 0.0, 0.4069], ["C", 0.1667, 0.3333, 0.4069], ["C", 0.3333, 0.6667, 0.4069], ["C", 0.3333, 0.1667, 0.4069], ["C", 0.5, 0.5, 0.4069], ["C", 0.6667, 0.8333, 0.4069], ["C", 0.5, 1.0, 0.4069], ["C", 0.6667, 0.3333, 0.4069], ["C", 0.8333, 0.6667, 0.4069], ["C", 0.8333, 0.1667, 0.4069], ["Si", 1.0, 0.5, 0.3668], ["Si", 0.1667, 0.8333, 0.3668], ["Si", 0.0, 0.0, 0.3668], ["Si", 0.1667, 0.3333, 0.3668], ["Si", 0.3333, 0.6667, 0.3668], ["Si", 0.3333, 0.1667, 0.3668], ["Si", 0.5, 0.5, 0.3668], ["Si", 0.6667, 0.8333, 0.3668], ["Si", 0.5, 1.0, 0.3668], ["Si", 0.6667, 0.3333, 0.3668], ["Si", 0.8333, 0.6667, 0.3668], ["Si", 0.8333, 0.1667, 0.3668], ["C", 0.1667, 0.6667, 0.3535], ["C", 0.3333, 0.0, 0.3535], ["C", 0.1667, 0.1667, 0.3535], ["C", 0.3333, 0.5, 0.3535], ["C", 0.5, 0.8333, 0.3535], ["C", 0.5, 0.3333, 0.3535], ["C", 0.6667, 0.6667, 0.3535], ["C", 0.8333, 0.0, 0.3535], ["C", 0.6667, 0.1667, 0.3535], ["C", 0.8333, 0.5, 0.3535], ["C", 0.0, 0.8333, 0.3535], ["C", 0.0, 0.3333, 0.3535], ["H", 0.1667, 0.6667, 0.3308], ["H", 0.3333, 0.0, 0.3308], ["H", 0.1667, 0.1667, 0.3308], ["H", 0.3333, 0.5, 0.3308], ["H", 0.5, 0.8333, 0.3308], ["H", 0.5, 0.3333, 0.3308], ["H", 0.6667, 0.6667, 0.3308], ["H", 0.8333, 0.0, 0.3308], ["H", 0.6667, 0.1667, 0.3308], ["H", 0.8333, 0.5, 0.3308], ["H", 0.0, 0.8333, 0.3308], ["H", 0.0, 0.3333, 0.3308], ["Si", 0.0011, 0.5001, 0.9997], ["Si", 0.1693, 0.8359, 0.0001], ["Si", 0.0006, 0.0029, 0.9996], ["Si", 0.1664, 0.3322, 0.0003], ["Si", 0.3356, 0.6704, 0.0002], ["Si", 0.336, 0.1697, 0.001], ["Si", 0.5036, 0.4994, 0.0003], ["Si", 0.6661, 0.8319, 0.9991], ["Si", 0.501, 0.0001, 0.0006], ["Si", 0.6663, 0.3344, 0.0004], ["Si", 0.8349, 0.6663, 0.9988], ["Si", 0.8358, 0.1663, 0.0004], ["C", 0.167, 0.6675, 0.0131], ["C", 0.335, 0.0021, 0.0135], ["C", 0.1682, 0.1671, 0.0136], ["C", 0.3348, 0.5014, 0.0116], ["C", 0.5015, 0.8345, 0.0137], ["C", 0.5015, 0.3343, 0.0148], ["C", 0.6679, 0.6664, 0.0131], ["C", 0.8333, 0.9993, 0.0133], ["C", 0.6686, 0.1673, 0.0122], ["C", 0.8348, 0.4996, 0.0128], ["C", 0.0023, 0.8359, 0.0119], ["C", 0.0011, 0.3344, 0.0135], ["Si", 0.1665, 0.6668, 0.0531], ["Si", 0.3334, 0.0003, 0.0534], ["Si", 0.1667, 0.1664, 0.0533], ["Si", 0.3336, 0.5004, 0.0528], ["Si", 0.5004, 0.8334, 0.0533], ["Si", 0.5005, 0.3338, 0.0538], ["Si", 0.6669, 0.6664, 0.0529], ["Si", 0.8331, 0.9995, 0.0531], ["Si", 0.6671, 0.1666, 0.053], ["Si", 0.8333, 0.4998, 0.0529], ["Si", 0.0004, 0.834, 0.0527], ["Si", 0.0, 0.3334, 0.0533], ["C", 0.1667, 0.5, 0.0665], ["C", 0.3333, 0.8333, 0.0665], ["C", 0.1667, 1.0, 0.0665], ["C", 0.3333, 0.3333, 0.0665], ["C", 0.5, 0.6667, 0.0665], ["C", 0.5, 0.1667, 0.0665], ["C", 0.6667, 0.5, 0.0665], ["C", 0.8333, 0.8333, 0.0665], ["C", 0.6667, 1.0, 0.0665], ["C", 0.8333, 0.3333, 0.0665], ["C", 0.0, 0.6667, 0.0665], ["C", 0.0, 0.1667, 0.0665], ["Si", 0.1667, 0.5, 0.1066], ["Si", 0.3333, 0.8333, 0.1066], ["Si", 0.1667, 1.0, 0.1066], ["Si", 0.3333, 0.3333, 0.1066], ["Si", 0.5, 0.6667, 0.1066], ["Si", 0.5, 0.1667, 0.1066], ["Si", 0.6667, 0.5, 0.1066], ["Si", 0.8333, 0.8333, 0.1066], ["Si", 0.6667, 1.0, 0.1066], ["Si", 0.8333, 0.3333, 0.1066], ["Si", 0.0, 0.6667, 0.1066], ["Si", 0.0, 0.1667, 0.1066], ["C", 0.1667, 0.6667, 0.1199], ["C", 0.3333, 0.0, 0.1199], ["C", 0.1667, 0.1667, 0.1199], ["C", 0.3333, 0.5, 0.1199], ["C", 0.5, 0.8333, 0.1199], ["C", 0.5, 0.3333, 0.1199], ["C", 0.6667, 0.6667, 0.1199], ["C", 0.8333, 0.0, 0.1199], ["C", 0.6667, 0.1667, 0.1199], ["C", 0.8333, 0.5, 0.1199], ["C", 0.0, 0.8333, 0.1199], ["C", 0.0, 0.3333, 0.1199], ["Si", 0.1667, 0.6667, 0.1599], ["Si", 0.3333, 0.0, 0.1599], ["Si", 0.1667, 0.1667, 0.1599], ["Si", 0.3333, 0.5, 0.1599], ["Si", 0.5, 0.8333, 0.1599], ["Si", 0.5, 0.3333, 0.1599], ["Si", 0.6667, 0.6667, 0.1599], ["Si", 0.8333, 0.0, 0.1599], ["Si", 0.6667, 0.1667, 0.1599], ["Si", 0.8333, 0.5, 0.1599], ["Si", 0.0, 0.8333, 0.1599], ["Si", 0.0, 0.3333, 0.1599], ["C", 1.0, 0.5, 0.1731], ["C", 0.1667, 0.8333, 0.1731], ["C", 0.0, 0.0, 0.1731], ["C", 0.1667, 0.3333, 0.1731], ["C", 0.3333, 0.6667, 0.1731], ["C", 0.3333, 0.1667, 0.1731], ["C", 0.5, 0.5, 0.1731], ["C", 0.6667, 0.8333, 0.1731], ["C", 0.5, 1.0, 0.1731], ["C", 0.6667, 0.3333, 0.1731], ["C", 0.8333, 0.6667, 0.1731], ["C", 0.8333, 0.1667, 0.1731], ["Si", 1.0, 0.5, 0.2131], ["Si", 0.1667, 0.8333, 0.2131], ["Si", 0.0, 0.0, 0.2131], ["Si", 0.1667, 0.3333, 0.2131], ["Si", 0.3333, 0.6667, 0.2131], ["Si", 0.3333, 0.1667, 0.2131], ["Si", 0.5, 0.5, 0.2131], ["Si", 0.6667, 0.8333, 0.2131], ["Si", 0.5, 1.0, 0.2131], ["Si", 0.6667, 0.3333, 0.2131], ["Si", 0.8333, 0.6667, 0.2131], ["Si", 0.8333, 0.1667, 0.2131], ["C", 0.1667, 0.6667, 0.2265], ["C", 0.3333, 0.0, 0.2265], ["C", 0.1667, 0.1667, 0.2265], ["C", 0.3333, 0.5, 0.2265], ["C", 0.5, 0.8333, 0.2265], ["C", 0.5, 0.3333, 0.2265], ["C", 0.6667, 0.6667, 0.2265], ["C", 0.8333, 0.0, 0.2265], ["C", 0.6667, 0.1667, 0.2265], ["C", 0.8333, 0.5, 0.2265], ["C", 0.0, 0.8333, 0.2265], ["C", 0.0, 0.3333, 0.2265], ["H", 0.1667, 0.6667, 0.2491], ["H", 0.3333, 0.0, 0.2491], ["H", 0.1667, 0.1667, 0.2491], ["H", 0.3333, 0.5, 0.2491], ["H", 0.5, 0.8333, 0.2491], ["H", 0.5, 0.3333, 0.2491], ["H", 0.6667, 0.6667, 0.2491], ["H", 0.8333, 0.0, 0.2491], ["H", 0.6667, 0.1667, 0.2491], ["H", 0.8333, 0.5, 0.2491], ["H", 0.0, 0.8333, 0.2491], ["H", 0.0, 0.3333, 0.2491], ["O", 0.6459, 0.3355, 0.7649], ["O", 0.1436, 0.1441, 0.6572], ["Si", 0.9917, 0.6567, 0.627], ["O", 0.7244, 0.0841, 0.79], ["Si", 0.0892, 0.0645, 0.8746], ["Si", 0.422, 0.6619, 0.7846], ["Zn", 0.7813, 0.1661, 0.9209], ["O", 0.8567, 0.1685, 0.9653], ["O", 0.2324, 0.8002, 0.7125], ["O", 0.4897, 0.9979, 0.6133], ["Zn", 0.0453, 0.4417, 0.7286], ["Zn", 0.3424, 0.3844, 0.7606], ["O", 0.4293, 0.3121, 0.6532], ["Si", 0.006, 0.1732, 0.9517], ["Zn", 0.3767, 0.0603, 0.6334], ["O", 0.7079, 0.6356, 0.9086], ["Zn", 0.8581, 0.455, 0.6786], ["Zn", 0.1297, 0.8371, 0.9162], ["O", 0.4379, 0.1351, 0.7325], ["Si", 0.4999, 0.3282, 0.9525], ["O", 0.49, 0.4043, 0.7278], ["Zn", 0.1432, 0.822, 0.6781], ["Zn", 0.0861, 0.349, 0.8871], ["O", 0.1348, 0.0388, 0.8431], ["Zn", 0.7243, 0.0666, 0.7493], ["Zn", 0.3291, 0.6481, 0.9122], ["O", 0.7011, 0.3736, 0.7098], ["O", 0.9977, 0.6394, 0.9179], ["O", 0.8378, 0.6653, 0.9651], ["Si", 0.5717, 0.3048, 0.7335], ["Si", 0.9952, 0.9993, 0.6486], ["O", 0.003, 0.0283, 0.9647], ["O", 0.7827, 0.67, 0.7709], ["O", 0.0014, 0.8856, 0.6703], ["O", 0.2686, 0.4037, 0.6669], ["O", 0.5017, 0.3253, 0.919], ["O", 0.6052, 0.9756, 0.7185], ["Zn", 0.5892, 0.0583, 0.8225], ["Si", 0.3434, 0.8429, 0.9529], ["O", 0.3229, 0.8241, 0.9193], ["O", 0.9975, 0.6442, 0.6604], ["O", 0.8453, 0.9965, 0.6568], ["Si", 0.6733, 0.4422, 0.845], ["O", 0.7873, 0.1161, 0.6159], ["Zn", 0.2596, 0.0842, 0.7568], ["O", 0.0247, 0.2128, 0.8072], ["O", 0.8253, 0.5057, 0.8619], ["O", 0.0295, 0.4346, 0.6838], ["O", 0.008, 0.5906, 0.7428], ["O", 0.9153, 0.0106, 0.8722], ["O", 0.7106, 0.0192, 0.8455], ["O", 0.6577, 0.8251, 0.9652], ["O", 0.7009, 0.4871, 0.6601], ["O", 0.6799, 0.8343, 0.6129], ["O", 0.4294, 0.559, 0.8975], ["Zn", 0.155, 0.4165, 0.8184], ["Zn", 0.9238, 0.871, 0.7621], ["Si", 0.2802, 0.841, 0.8001], ["O", 0.5619, 0.6741, 0.8013], ["Zn", 0.8847, 0.857, 0.7043], ["O", 0.6012, 0.2761, 0.8346], ["Zn", 0.8439, 0.0277, 0.8154], ["O", 0.2052, 0.2144, 0.7351], ["Si", 0.3923, 0.7989, 0.6462], ["O", 0.1337, 0.8041, 0.6139], ["O", 0.5073, 0.4786, 0.9652], ["O", 0.3637, 0.7496, 0.8035], ["O", 0.3547, 0.1905, 0.9663], ["O", 0.3071, 0.1652, 0.6135], ["O", 0.1984, 0.336, 0.6156], ["Si", 0.2677, 0.287, 0.6413], ["O", 0.096, 0.9894, 0.7832], ["O", 0.2298, 0.8361, 0.7665], ["Zn", 0.0123, 0.1544, 0.7402], ["O", 0.7025, 0.5426, 0.8172], ["O", 0.9876, 0.1906, 0.9189], ["O", 0.3468, 0.705, 0.6162], ["O", 0.5661, 0.8915, 0.6539], ["O", 0.837, 0.8371, 0.815], ["Si", 0.2057, 0.5048, 0.6816], ["Zn", 0.5958, 0.791, 0.7231], ["Zn", 0.3699, 0.336, 0.8952], ["O", 0.3282, 0.9039, 0.6579], ["Zn", 0.3093, 0.3446, 0.7047], ["O", 0.1297, 0.9893, 0.8992], ["O", 0.105, 0.46, 0.8533], ["O", 0.3497, 0.2505, 0.7871], ["Zn", 0.1751, 0.1603, 0.8094], ["O", 0.0072, 0.4992, 0.9653], ["O", 0.8508, 0.9637, 0.7369], ["Si", 0.1213, 0.7621, 0.7391], ["O", 0.3374, 0.6951, 0.9652], ["O", 0.2898, 0.4912, 0.7867], ["O", 0.3072, 0.6641, 0.6686], ["Zn", 0.6488, 0.5289, 0.6975], ["O", 0.1894, 0.2442, 0.8777], ["O", 0.1363, 0.4921, 0.9173], ["Zn", 0.9989, 0.5477, 0.8379], ["O", 0.652, 0.7736, 0.8691], ["Si", 0.7162, 0.6825, 0.8012], ["Zn", 0.425, 0.9534, 0.7185], ["Zn", 0.0364, 0.87, 0.8193], ["O", 0.6416, 0.3267, 0.9658], ["O", 0.9329, 0.4637, 0.8008], ["O", 0.2424, 0.4895, 0.7147], ["Zn", 0.7961, 0.5159, 0.9033], ["O", 0.9961, 0.9854, 0.6144], ["O", 0.6846, 0.991, 0.9021], ["O", 0.5279, 0.501, 0.6148], ["O", 0.8458, 0.3685, 0.9188], ["Si", 0.7136, 0.9644, 0.635], ["O", 0.1363, 0.7638, 0.8204], ["O", 0.4846, 0.9849, 0.9656], ["Zn", 0.7109, 0.7089, 0.9456], ["O", 0.0351, 0.8462, 0.7307], ["O", 0.5651, 0.4795, 0.8647], ["O", 0.1477, 0.3126, 0.9657], ["Zn", 0.5139, 0.2402, 0.7977], ["O", 0.9936, 0.515, 0.614], ["O", 0.4614, 0.711, 0.753], ["O", 0.6869, 0.7149, 0.7013], ["O", 0.4029, 0.009, 0.8069], ["O", 0.9193, 0.2637, 0.7471], ["O", 0.8515, 0.6605, 0.6135], ["Si", 0.5916, 0.6205, 0.8848], ["Zn", 0.8405, 0.5164, 0.772], ["Si", 0.5828, 0.4143, 0.6356], ["O", 0.1971, 0.8436, 0.9649], ["Si", 0.7402, 0.9513, 0.8741], ["O", 0.6384, 0.3284, 0.6147], ["Zn", 0.8942, 0.2819, 0.7886], ["Si", 0.0009, 0.5, 0.9311]]}, "definitions": "The barrier for holes is the channel's valence edge less the insulator's, and that for electrons is the insulator's conduction edge less the channel's. By our own rule, the glass's valence edge passes over one filled level for every 20 anions, which in oxides usually puts it 0.2 to 0.7 eV under the highest, and with nitrogen can put it further. Its conduction edge passes over up to as many empty levels that are spread over fewer than ten atoms.", "run_times": ["r²SCAN and HSE06 on the channel's crystal (8 atoms): 8 s on 16 vCPUs (Intel Xeon).", "melt, quench and vibrations of the glass with PET-MAD, 6 runs (127 atoms): 2,845 to 3,026 s each on 4 vCPUs (AMD EPYC).", "r²SCAN relaxation of the glass in the DFT code, 6 runs (127 atoms): 466 to 552 s each on 16 vCPUs (AMD EPYC, Intel Xeon).", "levels of the glass in the DFT code, once with HSE06 and twice with dielectric-dependent PBE0, 6 runs (127 atoms): 373 to 699 s each on 16 vCPUs (AMD EPYC).", "melt and quench of the insulator on the channel with PET-MAD, 10 runs (300 atoms): 920 to 1,855 s each on 16 vCPUs (AMD EPYC, Intel Xeon).", "r²SCAN relaxation of the stack in the DFT code, 10 runs (396 atoms): 322 to 882 s each on 16 vCPUs (Intel Xeon)."]}